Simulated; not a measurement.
{"formula": "Mg2HgZnSe4", "space_group": "I-42m", "property": "point defect", "of": {"defect": "Al on Zn's site"}, "method": {"name": "HSE06 supercell at one k-point, with the atoms held where r²SCAN+rVV10 left them after a search in PBEsol, and corrected for its size", "program": "VASP 6.6.1, with our DFT code for the band gap and the permittivities, and pydefect 0.10.1 for the correction", "known_error": "Twenty donors' levels were 0.13 eV from measured ones on average, but the eight deeper than 0.1 eV were 0.3 off and the worst 1.2."}, "notes": ["Charges from +1 to −1 were calculated, in a supercell of 48 atoms whose images lie 11.1 Å apart. There, at one mean-value k-point, away from Γ, VASP relaxed ten defect structures with PBEsol, and then, with r²SCAN+rVV10, the best at each charge that the defect held. A relaxation stops, often at its first step in the second functional, once it is predicted to gain under 4 meV more in the first or 8 meV in the second, and that gain is counted. One that runs out of steps may have up to 50 meV left. The size correction (after Kumagai and Oba) uses a static permittivity of 9.8 to 10.1 by axis.", "Only the nearest neighbours are listed, so longer bonds may be left out.", "A shallow level's depth isn't the hybrid's own, since the model takes its mass and permittivity from the study in r²SCAN.", "The remaining notes are on the crystal's structure and ground state.", "The gap in r²SCAN+rVV10 is typically 20 to 30% too narrow, by our tests.", "With spin–orbit coupling a gap in r²SCAN+rVV10 is usually too narrow, so it needn't be nearer the real one than the gap without."], "caution": "Some of these results are doubtful; see the notes after them.", "structure": {"cell": {"a": 5.936, "c": 11.681}, "sites": [["Mg", "4d", 0, 0.5, 0.25], ["Hg", "2a", 0, 0, 0], ["Zn", "2b", 0, 0, 0.5], ["Se", "8i", 0.2338, 0.2338, 0.3747]], "relaxed_in": "r²SCAN+rVV10", "starting_structure": "a calculated one from the Alexandria database"}, "values": {"host_band_gap_eV": 2.13, "stable_charges": [1, 0], "transition_levels": [{"charges": "+1/0", "above_valence_band_eV": 2.11, "below_conduction_band_eV": 0.02, "kind": "shallow donor"}]}, "ground_state": {"method": "r²SCAN+rVV10", "program": "our DFT code", "energy_above_hull_meV_per_atom": 29, "magnetic_order": "none"}, "notes_on_the_results": {"notes": ["VASP then ran HSE06 on two of the defect's structures and on the perfect cell, with the atoms held. Those are the states that were stable in r²SCAN or might become so, and the hybrid hasn't tested any other charge. The valence-band top is the perfect cell's highest level, moved by r²SCAN's step from its k-point to the true top, and the gap of 2.1 eV is HSE06's by our DFT code. These values leave out spin–orbit coupling, which narrows the ground state's gap by 0.11 eV.", "As the Fermi level rises through the gap, the defect's charge goes from +1 to 0. (+1/0) is shallow: no deeper state of its electron was found, and a hydrogen-like model with a calculated band mass of 0.16 free-electron masses binds it by roughly 0.022 eV. No negative state was found to be stable in the gap.", "Counting from the valence-band top, the study from r²SCAN+rVV10's energies, in the same gap, has (+1/0) shallow, about 0.022 eV from the conduction-band bottom by a hydrogen-like model.", "At a charge of +1, it has 4 Se at 2.40 Å, where Zn had 4 Se at 2.45 Å.", "In HSE06 some of the charge is in a band at a charge of 0, so that state is left out.", "At a charge of −1 the extra electrons spread widely from each of the search's usual starting structures that settled in PBEsol, whose conduction band lies too low. So three distorted starting structures were relaxed again at a k-point where that band lies 0.41 eV higher. The lowest structure that kept those electrons localised was relaxed in r²SCAN+rVV10 at the usual k-point, and kept them there too.", "These further numbers aren't settled. A state at a charge of 0 isn't counted, since some of the charge is in a band. If it is counted, then by HSE06's own states, at +1 and 0, (+1/0) lies 0.61 eV inside the conduction band. The energy of so spread an electron depends on the cell. At its one k-point, the perfect crystal's lowest empty level lies 0.96 eV above the conduction-band bottom, and the electron gains up to 0.11 eV by exchange with itself."]}, "run_times": {"this_property": ["Our DFT code, r²SCAN single point, 2 runs (8 atoms): 8 s (75 k-points) and 9 s (200 k-points) on 4 vCPUs (Intel Xeon 6975P-C).", "Our DFT code, r²SCAN single point with band energies, 3 runs (8 atoms): from 9 s (75 k-points, bands at 3 k-points) to 15 s (75 k-points, bands at 49 k-points) on 4 vCPUs, summing to 33 s.", "Our DFT code, HSE06 single point (8 atoms, 75 k-points): 30 s on 16 vCPUs (AMD EPYC).", "Our DFT code, r²SCAN DFPT Γ-point phonons, permittivity and Born charges with their ground state (8 atoms, 75 k-points, 7×7×7 k-mesh for the density and further k-points of its own for the field's response): 88 s on 4 vCPUs (AMD EPYC 9R45).", "pydefect, finite-size charge corrections, 15 runs: 2 to 4 s each on 4 vCPUs (AMD EPYC), summing to 37 s.", "Its runs, timed or not, include those on the perfect crystal, and the semilocal search for the defect's structures."]}}